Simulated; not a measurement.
{"formula": "SmMg2H7", "space_group": "P4_12_12", "property": "band gap under pressure", "method": {"name": "r²SCAN, from cells of slightly less and more volume with the shape and atoms relaxed, at 0 K", "program": "our DFT code", "known_error": "In our tests of r²SCAN on nine mostly stiff crystals without moments, the gap's dE/d ln V was on average 1.0 eV from the measured one and its dE/dP 7 meV per GPa, though a soft crystal's error per GPa can be many times that; none of those tests used our PAW files with 4f in the core."}, "notes": ["With 4f held in the core, the band edges are those of the other electrons, and the real crystal may have a 4f level between them.", "The remaining notes are on the crystal's structure and ground state.", "Sm is calculated as trivalent, with its 4f electrons held in the core, so their moment and levels are left out. Its PAW file is pslibrary's, regenerated with an added f projector that was set by agreement with VASP.", "Sm's empty 4f level may really lie below the conduction band, and narrow the gap.", "The gap in r²SCAN is usually too narrow, unless a real 4f level lies inside it."], "caution": "Some of these results are doubtful; see the notes after them.", "structure": {"cell": {"a": 6.198, "c": 9.351}, "sites": [["Sm", "4a", 0.2275, 0.2275, 0], ["Mg", "8b", 0.0302, 0.738, 0.9006], ["H", "4a", 0.7462, 0.7462, 0], ["H", "8b", 0.0261, 0.9615, 0.3777], ["H", "8b", 0.065, 0.4233, 0.824], ["H", "8b", 0.1586, 0.6909, 0.5041]], "relaxed_in": "r²SCAN", "starting_structure": "a calculated one from the Materials Project"}, "values": {"gap_slope_with_pressure_meV_per_GPa": 5.8, "gap_slope_with_log_volume_eV": -0.41, "least_direct_gap_slope_with_log_volume_eV": -0.26, "hydrostatic_bulk_modulus_GPa": 70.6}, "ground_state": {"method": "r²SCAN", "program": "our DFT code", "energy_above_hull_meV_per_atom": 33, "band_gap_eV": 2.84, "magnetic_order_without_4f_moments": "none"}, "notes_on_the_results": {"notes": ["With 2% less and more volume (steps of 0.02 in ln V), and the shape and atoms relaxed, the pressure changes by +1.47 and −1.36 GPa, which is a bulk modulus of 70.6 GPa. Each 1% of volume changes a by 0.32% and c by 0.36%.", "The r²SCAN gap changes by +9 meV when squeezed and by −7 meV when stretched, so dE/d ln V is −0.41 eV and dE/dP is 5.8 meV per GPa.", "The least direct gap changes by +6 meV when squeezed and by −4 meV when stretched, so its dE/d ln V is −0.26 eV and its dE/dP is 3.6 meV per GPa.", "A slope of under 1 eV in the volume is within the method's error, so even its sign is unsure."]}, "run_times": {"this_property": ["Our DFT code, r²SCAN relaxation in a fixed cell, 5 runs (40 atoms, 100 k-points): from 18 s (1 step) to 40 s (4 steps) on 16 vCPUs (AMD EPYC), summing to 2.1 min.", "Our DFT code, r²SCAN single point with band energies, 3 runs (40 atoms, 36 k-points): from 14 s to 16 s (both of those: bands at 49 k-points) on 16 vCPUs (AMD EPYC), summing to 45 s.", "Together these used 46 vCPU-minutes."]}}